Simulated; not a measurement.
{"formula": "TaON", "space_group": "P2_1/c", "property": "surface energy and band edges", "of": {"face": "(1 0 0)", "termination": "O, with Ta at 1.13 Å beneath it as cut"}, "method": {"name": "r²SCAN on a slab, with HSE06 for the band edges that are marked so", "program": "our DFT code", "known_error": "In our tests on ten faces, ionisation energies were on average 0.4 eV off in HSE06 and 0.8 in r²SCAN, and up to 1.1 and 1.7 too low (MgO), and seven faces' affinities 0.3 and 0.4 eV off on average, and up to 0.9 and 1.2; the surface energy is untested."}, "notes": ["The band edges are the crystal's own, and leave out the face's states in the gap.", "The cut breaks 15.3 Ta–O (2.06 Å) bonds per nm², for the two new faces together.", "The slab is bare and stoichiometric. A learned potential (PET-OMat) chose its cut and starting positions, from which r²SCAN relaxed it, with its middle held. A reconstruction may have been missed.", "The values leave out spin–orbit coupling.", "The remaining notes are on the crystal's structure and ground state.", "The gap in r²SCAN is typically 20 to 30% too narrow, by our tests."], "caution": "The crystal's structure or ground state is in some doubt; see the notes after the results.", "structure": {"cell": {"a": 4.971, "b": 5.035, "c": 5.186, "beta": 99.63}, "sites": [["Ta", "4e", 0.2069, 0.0453, 0.2839], ["O", "4e", 0.4378, 0.1742, 0.653], ["N", "4e", 0.0558, 0.744, 0.5211]], "relaxed_in": "r²SCAN", "starting_structure": "a measured one from the Crystallography Open Database", "slab": {"atoms": 60, "thickness_A": 24.5, "surface_cell": {"a": 5.03, "b": 5.19, "gamma": 90.0}}}, "values": {"surface_energy_J_per_m2": 1.53, "ionisation_energy_eV": 7.3, "electron_affinity_eV": 4.96, "ionisation_energy_hse06_eV": 7.9, "electron_affinity_hse06_eV": 4.75, "gap_at_face_eV": 2.07, "filled_surface_states_above_valence_top_eV": 0.28, "tensile_surface_stress_averaged_over_directions_N_per_m": 0.7, "outer_atoms_move_out_from_slab_middle_A": {"O": -0.05}}, "ground_state": {"method": "r²SCAN", "program": "our DFT code", "energy_above_hull_meV_per_atom": 0, "magnetic_order": "none"}, "notes_on_the_results": {"notes": ["The remaining notes are on the crystal's structure and ground state.", "Only estimates put some other structures of this formula higher, so one may still be lower. They rest partly on a stored DFT result in ABINIT's r²SCAN, shifted by a fit to the scale of our DFT code's r²SCAN, and partly on a structure that a learned potential relaxed, and DFT didn't."]}, "run_times": {"this_property": ["The learned potential PET-OMat, first guess at the structure, which DFT may not use (12 atoms): 7 s on 4 vCPUs (Intel Xeon).", "The learned potential PET-OMat, screening and relaxations of candidate slabs, 3 runs (at most 128 atoms): from 52 s (1 face) to 7.3 min (15 faces) on 16 vCPUs, summing to 9.5 min.", "Our DFT code, r²SCAN relaxation in a fixed cell, 6 runs (cell with vacuum): from 53 s (60 atoms, 16 k-points, 3 steps) to 3.0 min (48 atoms, 9 k-points, 8 steps) on 16 vCPUs, summing to 8.8 min.", "Our DFT code, r²SCAN single point, 7 runs: from 7 s (12 atoms, 80 k-points) to 59 s (48 atoms, 4 k-points, cell with vacuum) on 4 vCPUs (Intel Xeon), summing to 3.4 min.", "Our DFT code, r²SCAN single point, 5 runs (cell with vacuum): from 18 s (48 atoms, 20 k-points) to 39 s (60 atoms, 16 k-points) on 16 vCPUs, summing to 2.0 min.", "Our DFT code, r²SCAN single point with band energies, 3 runs (cell with vacuum): from 40 s (48 atoms, 20 k-points, bands at 38 k-points) to 92 s (72 atoms, 12 k-points, bands at 20 k-points) on 16 vCPUs (AMD EPYC), summing to 3.1 min.", "Our DFT code, r²SCAN single point with band energies, 2 runs (12 atoms, bands at 1 k-point): 10 s (60 k-points) and 12 s (80 k-points) on 4 vCPUs (Intel Xeon).", "Our DFT code, HSE06 single point with band energies (12 atoms, 80 k-points, bands at 3 k-points): 52 s on 16 vCPUs (Intel Xeon).", "Our DFT code, HSE06 single point, 3 runs (cell with vacuum): from 71 s (36 atoms, 9 k-points) to 7.2 min (48 atoms, 4 k-points) on 16 vCPUs (AMD EPYC), summing to 11 min.", "Together these used 9.7 vCPU-hours.", "These runs were for 3 cuts of its faces together."]}}